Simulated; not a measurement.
{"formula": "Ba2BiO4", "space_group": "P1", "property": "point defect", "of": {"defect": "N on O's site", "site": ["O", "1a", 0.6593, 0.6765, 0.8617]}, "method": {"name": "r²SCAN supercell at one k-point, searched from several starting structures in PBEsol, corrected for its size, and set against HSE06's band edges", "program": "VASP 6.6.1, with our DFT code for the band edges and the permittivity, and pydefect 0.10.1 for the correction", "known_error": "Twenty-four acceptors' levels were 0.26 eV from measured ones on average, and mostly too deep; formation energies were 0.5 eV off for Schottky and Frenkel pairs, nearly all in halides, and a like calculation of neutral oxygen vacancies was 0.8 eV off."}, "notes": ["N₂ and O₂ are taken as no richer than at 1000 K and 1 bar, and all else is at 0 K.", "Only the nearest neighbours are listed, so longer bonds may be left out."], "caution": "Some of these results are doubtful; see the notes after them.", "structure": {"cell": {"a": 6.223, "b": 6.202, "c": 14.113, "alpha": 102.58, "beta": 102.72, "gamma": 90.15}, "sites": [["Ba", "1a", 0, 0, 0], ["Ba", "1a", 0.0765, 0.5949, 0.2049], ["Ba", "1a", 0.2571, 0.7192, 0.4988], ["Ba", "1a", 0.3608, 0.33, 0.7046], ["Ba", "1a", 0.4715, 0.4784, 0.9981], ["Ba", "1a", 0.6008, 0.0655, 0.2035], ["Ba", "1a", 0.7262, 0.2461, 0.4979], ["Ba", "1a", 0.8286, 0.8477, 0.7054], ["Bi", "1a", 0.1631, 0.1576, 0.3516], ["Bi", "1a", 0.413, 0.9102, 0.8515], ["Bi", "1a", 0.6667, 0.6575, 0.3515], ["Bi", "1a", 0.916, 0.408, 0.8518], ["O", "1a", 0.0535, 0.4441, 0.023], ["O", "1a", 0.0491, 0.0437, 0.1922], ["O", "1a", 0.1678, 0.1463, 0.8376], ["O", "1a", 0.1688, 0.6629, 0.84], ["O", "1a", 0.2688, 0.275, 0.5112], ["O", "1a", 0.3658, 0.8406, 0.6916], ["O", "1a", 0.3941, 0.3863, 0.3307], ["O", "1a", 0.4061, 0.9184, 0.3534], ["O", "1a", 0.4531, -0.003, 0.0111], ["O", "1a", 0.63, 0.6256, 0.1806], ["O", "1a", 0.6601, 0.1586, 0.8648], ["O", "1a", 0.6593, 0.6765, 0.8617], ["O", "1a", 0.7124, 0.6956, 0.5205], ["O", "1a", 0.7844, 0.2838, 0.683], ["O", "1a", 0.9218, 0.398, 0.3492], ["O", "1a", 0.9362, 0.9281, 0.3752]], "relaxed_in": "r²SCAN", "starting_structure": "a guess, made by putting other elements into another crystal's structure, and relaxing or resizing it with learned potentials"}, "values": {"host_band_gap_eV": 0.66, "stable_charges": [0, -1], "further_charges_may_be_stable": true, "transition_levels": [{"charges": "0/-1", "above_valence_band_eV": null, "below_conduction_band_eV": null}], "formation_energy_with_fermi_level_at_valence_band_top_eV": {"0": null, "-1": 4.24}, "formation_energy_with_fermi_level_in_mid_gap_eV": 3.9, "growth_for_these_energies": {"favours_the_defect": "most", "chemical_potentials_from_elements_at_0_K_eV": {"N": -1.03, "O": -1.3}, "in_equilibrium_with": ["N₂ gas at 1000 K and 1 bar", "solid BaO from the Materials Project", "solid Ba₃Bi₂O₆ (structure by analogy)"]}}, "ground_state": {"method": "r²SCAN", "program": "our DFT code", "energy_above_hull_meV_per_atom": 0, "magnetic_order": "none"}, "notes_on_the_results": {"notes": ["Charges from +1 to −1 were calculated, in a supercell of 112 atoms whose images lie 12.4 Å apart. There, at one mean-value k-point, away from Γ, VASP relaxed eight defect structures with PBEsol, and then, with r²SCAN, the best at each charge that the defect held. A relaxation stops, often at its first step in the second functional, once it is predicted to gain under 4 meV more in the first or 8 meV in the second, and that gain is counted. One that runs out of steps may have up to 50 meV left. The size correction (after Kumagai and Oba) uses a static permittivity of 20 to 31 by axis. Of three sites it is on the one that is lowest at a charge of −1, by 0.17 and 0.34 eV in PBEsol. Its other charges were started only there, and on another site its levels may differ. Of the 16 sites that O has, only three were calculated.", "Aligned by the mean electrostatic potential, HSE06's valence-band top lies 0.31 eV below r²SCAN's, and its conduction-band bottom 0.11 eV above r²SCAN's, whose gap is 0.25 eV with the supercell's settings. These values leave out spin–orbit coupling, which narrows the ground state's gap by 0.06 eV. Unless it is said below, a deep level stays put while those edges move, so its depth changes by that edge's shift.", "The level (0/−1) isn't settled: at a charge of 0, not every starting structure settled in the search for a distortion that traps its hole. It isn't known whether the defect can turn positive.", "At a charge of −1, it has 2 Bi at 2.13 to 2.19 Å, where O had 2 Bi at 2.12 to 2.31 Å.", "These further numbers aren't settled. A state at a charge of 0 isn't counted, since a carrier might trap itself more deeply. If it is counted, then by r²SCAN's own states, at 0 and −1, (0/−1) lies 0.19 eV below the conduction-band bottom. The formation energy in mid-gap is then 3.77 eV, under the conditions of growth that favour the defect most.", "These numbers aren't settled, and are only for information. With the Fermi level at the valence-band top, the formation energy came out at 4.22 eV or less at a charge of 0. A bound isn't a run's energy, but that of the next charge with a weakly bound carrier added.", "The remaining notes are on the crystal's structure and ground state.", "In r²SCAN, a gap as narrow as this crystal's is often half the real one, or less."]}, "run_times": {"this_property": ["Our DFT code, r²SCAN single point (28 atoms, 24 k-points): 12 s on 16 vCPUs (AMD EPYC).", "Our DFT code, HSE06 single point with band energies (28 atoms, 32 k-points, bands at 4 k-points): 8.2 min on 32 vCPUs (AMD EPYC).", "Our DFT code, r²SCAN single point with band energies (28 atoms, 50 k-points, bands at 4 k-points): 29 s on 16 vCPUs (AMD EPYC).", "Our DFT code, r²SCAN DFPT Γ-point phonons, permittivity and Born charges with their ground state (28 atoms, 50 k-points, 147-point k-mesh for the density and further k-points of its own for the field's response): 24 min on 16 vCPUs (AMD EPYC).", "pydefect, finite-size charge corrections, 7 runs: 2 to 3 s each on 4 vCPUs (AMD EPYC), summing to 20 s.", "Its runs, timed or not, include those on the perfect crystal, and any on an element, but not those behind its hull of competing phases."]}}